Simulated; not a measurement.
{"formula": "Ba8Au2Ga", "space_group": "Cm", "property": "orbital make-up of the electronic states", "method": {"name": "r²SCAN, with Löwdin's projections of the states", "program": "our DFT code", "known_error": "In our tests on 61 crystals, our DFT code and VASP agreed within 0.05 eV on a centre and 1 point on a share nine times in ten, but another choice of orbitals often changes a share by 10 to 60% of itself, and typically moves a centre by 0.1 eV, or by 0.3 for an early metal's d and 0.7 for a metal's p."}, "notes": ["Our DFT code projects the states on free atoms' orbitals, made orthogonal by Löwdin's method, and our own script averages over energy, so counts and shares are approximate.", "A shell's centre is the mean energy of the middle 80% of its filled states, over all its element's atoms, and its marks are the means around their 10% and 90% points. Its count includes its share of the bonds, so a formally empty shell has one too.", "Energies are from the Fermi level, and states are counted down to −12 eV, or −17 for Ba 5p, Ga 4s and Ga 4p. A shell may have gaps between its marks, so its centre is a mean and needn't be a level. Weight in a distant band can pull a mark far out, and the centre too.", "Densities of states are of both spins, and are converged to about 5%, except beside narrow peaks and in dips. Those at the Fermi level are averaged over about 0.1 eV, so beside a steep edge they take in its tail.", "The rest of the states lies in shells that aren't named, such as most elements' outer s, or in no orbital, as between the atoms. Most metals' empty p shells aren't projected on, so their neighbours' counts and shares take in part of that weight.", "The empty d shell of Ba is projected on for the shares, and not for the counts.", "The d shell of Ba is wide enough to take in part of the neighbours' states, so its weight at the Fermi level can be too high.", "These states are calculated without spin–orbit coupling, which would split Au 5d and Ba 5p.", "The remaining notes are on the crystal's structure and ground state.", "r²SCAN can give a metal moments that are too large, or that the real one lacks, and can choose the wrong order."], "structure": {"cell": {"a": 9.991, "b": 14.013, "c": 7.933, "beta": 106.61}, "sites": [["Ba", "2a", 0, 0, 0], ["Ba", "2a", 0.276, 0, 0.5781], ["Ba", "4b", 0.1307, 0.3126, 0.7577], ["Ba", "4b", 0.3429, 0.3631, 0.3919], ["Ba", "4b", 0.4239, 0.1468, 0.1361], ["Au", "4b", 0.1415, 0.1773, 0.2982], ["Ga", "2a", 0.6586, 0, 0.0354]], "relaxed_in": "r²SCAN", "starting_structure": "a calculated one from the Alexandria database"}, "values": {"filled_shells": {"Ba 5p": {"electrons_per_atom": 6.0, "centre_eV": -14.58, "lower_mark_eV": -14.9, "upper_mark_eV": -14.3}, "Au 5d": {"electrons_per_atom": 9.8, "centre_eV": -4.58, "lower_mark_eV": -4.7, "upper_mark_eV": -4.5}, "Ga 4s": {"electrons_per_atom": 1.8, "centre_eV": -5.54, "lower_mark_eV": -5.7, "upper_mark_eV": -4.0}, "Ga 4p": {"electrons_per_atom": 3.4, "centre_eV": -0.82, "lower_mark_eV": -3.2, "upper_mark_eV": -0.2}}, "states_at_the_fermi_level_per_eV_per_atom": 0.9, "mean_states_per_eV_per_atom_in_ranges_from_the_fermi_level": {"−1.5 to 0 eV": 0.84, "−0.3 to 0 eV": 1.0, "0 to 0.3 eV": 1.0, "0 to 1.5 eV": 1.38}, "shares_at_the_fermi_level_percent": {"Ba 5d": 73, "Ga 4p": 9, "Au 5d": 1, "the rest": 17}, "states_at_the_fermi_level_per_eV_per_atom_of_its_element": {"Ba 5d": 0.9, "Au 5d": 0.036, "Ga 4s": 0.019, "Ga 4p": 0.91}}, "ground_state": {"method": "r²SCAN", "program": "our DFT code", "energy_above_hull_meV_per_atom": 79, "magnetic_order": "ferrimagnetic"}, "notes_on_the_results": {"notes": ["Within 1.5 eV of the Fermi level the density of states, per eV and atom and averaged over about 0.1 eV, is highest (1.69) at +1.00 eV. Within 1.5 eV of the Fermi level it is lowest (0.55) at the lower end of that range."]}, "run_times": {"this_property": ["Our DFT code, r²SCAN single point with density of states, 4 runs (11 atoms, 5×5×5 k-mesh, 9×9×9 k-mesh for the density of states, spin-polarised): 14 to 19 min each on 16 vCPUs (AMD EPYC), summing to 66 min.", "Our DFT code, r²SCAN single point with density of states, 4 runs (11 atoms, 7×7×7 k-mesh, 9×9×9 k-mesh for the density of states, spin-polarised): 12 to 13 min each on 32 vCPUs (AMD EPYC), summing to 50 min.", "Our DFT code, r²SCAN single point with density of states, with its SCF unconverged, 2 runs (11 atoms, 7×7×7 k-mesh, 9×9×9 k-mesh for the density of states, spin-polarised): 12 to 13 min each on 16 vCPUs (AMD EPYC).", "Together these used 51 vCPU-hours.", "Of these, the runs added for the analysis of the shells (methods run: r²SCAN) used 26 vCPU-hours.", "Of these, the runs added for the analysis of the Fermi level (methods run: r²SCAN) used 25 vCPU-hours.", "A calculation may also rest on runs that weren't added for it."]}}